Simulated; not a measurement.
{"formula": "AgVO3·H2O", "space_group": "Pnma", "property": "point defect", "of": {"defect": "F on O's site", "site": ["O", "4c", 0.4513, 0.25, 0.8372]}, "method": {"name": "r²SCAN+rVV10 supercell at one k-point, searched from several starting structures in PBEsol, relaxed in VASP, given its energies by single points in our DFT code, corrected for its size, and set against HSE06's band edges", "program": "VASP 6.6.1 for the supercells' structures, with our DFT code for their energies, our DFT code for the band edges and the permittivity, our DFT code for the search for higher spins, and pydefect 0.10.1 for the correction", "known_error": "Twenty donors' levels were 0.15 eV from measured ones on average, but the seven deeper than 0.1 eV were 0.4 off and the worst 1.4; formation energies were 0.5 eV off for Schottky and Frenkel pairs, nearly all in halides, and a like calculation of neutral oxygen vacancies was 0.8 eV off. All those tests but the oxygen vacancies' had VASP's energies for the supercells, and not our DFT code's. For those energies the cells weren't relaxed again in our DFT code, which would usually change the energies only slightly. A capture's relaxation and emission peak are more sensitive to that."}, "notes": ["The remaining notes are on the crystal's structure and ground state.", "r²SCAN+rVV10 puts Cu's and Ag's filled d levels too high, so such a compound's gap is typically 0.8 to 1.5 eV too narrow, and can close."], "caution": "Some of these results are doubtful; see the notes after them.", "values": {"host_band_gap_eV": 3.33, "stable_charges": [1, 0], "further_charges_may_be_stable": true, "transition_levels": [{"charges": "+1/0", "above_valence_band_eV": 1.58, "below_conduction_band_eV": 1.75}], "formation_energy_with_fermi_level_at_valence_band_top_eV": {"+1": -1.15, "0": 0.43}, "formation_energy_with_fermi_level_in_mid_gap_eV": 0.43, "growth_for_these_energies": {"favours_the_defect": "most", "chemical_potentials_from_elements_at_0_K_eV": {"F": -2.61, "O": -1.13}, "in_equilibrium_with": ["the phases into which the crystal would decompose, in its place", "elemental Ag", "solid H₂O from the Materials Project", "solid AgVO₃ from the Materials Project", "solid Ag₂V₄O₁₁ from the Materials Project", "solid (H₃O)₂VF₆·4H₂O (structure by analogy)"]}, "unpaired_electrons": {"+1": 0, "0": 1}, "capture_of_a_carrier": {"charge_before": 1, "captures": "electron", "zero_phonon_line_eV": 1.75, "relaxation_energy_eV": null, "mean_phonon_energy_meV": null, "huang_rhys_factor": null, "classical_barrier_to_nonradiative_capture_eV": null, "emission_peak_if_radiative_eV": null, "emission_width_at_300_K_eV": null}}, "structure": {"cell": {"a": 6.565, "b": 3.69, "c": 15.382}, "sites": [["Ag", "4c", 0.0861, 0.25, 0.0941], ["V", "4c", 0.3804, 0.25, 0.9387], ["O", "4c", 0.0842, 0.25, 0.4685], ["O", "4c", 0.1243, 0.25, 0.9453], ["O", "4c", 0.1995, 0.25, 0.2282], ["O", "4c", 0.4513, 0.25, 0.8372], ["H", "8d", 0.1427, 0.0449, 0.2608]], "relaxed_in": "r²SCAN+rVV10", "starting_structure": "a measured one from the Crystallography Open Database"}, "ground_state": {"method": "r²SCAN+rVV10", "program": "our DFT code", "energy_above_hull_meV_per_atom": 57, "magnetic_order": "none"}, "notes_on_the_results": {"notes": ["Charges from +1 to −1 were calculated, in a supercell of 128 atoms whose images lie 9.9 Å apart. There, at one mean-value k-point, away from Γ, VASP relaxed 13 defect structures with PBEsol, and then, with r²SCAN+rVV10, the best at each charge that the defect held. A relaxation stops, often at its first step in the second functional, once it is predicted to gain under 4 meV more in the first or 8 meV in the second, and that gain is counted. One that runs out of steps may have up to 50 meV left. The size correction (after Kumagai and Oba) uses a static permittivity taken as 6.3 to 14.6 by axis. In our DFT code's perturbation theory with r²SCAN a polar vibration is too near zero in frequency to fix the permittivity, and that vibration is taken as real and very soft. Of three sites it is on the one that is lowest at a charge of +1, by 0.00 and 0.09 eV in PBEsol. Its other charges were started only there, and on another site its levels may differ. Of the four sites that O has, only three were calculated.", "Aligned by the mean electrostatic potential, HSE06's valence-band top lies 0.73 eV below r²SCAN+rVV10's, and its conduction-band bottom 0.57 eV above r²SCAN+rVV10's, whose gap is 2.04 eV with the supercell's settings. Unless it is said below, a deep level stays put while those edges move, so its depth changes by that edge's shift.", "The formation energies and levels are from single points in our DFT code with r²SCAN+rVV10, at the same k-point, on the structures that VASP relaxed: the perfect cell's and the defect's at charges of +1, 0 and −1. The elements' energies are our DFT code's too, as the chemical potentials are. The structures, the spins, the orbitals that decide which states count and the relaxation that follows a capture are VASP's. So are r²SCAN's own gap and band edges above, and the energy by which the perfect crystal traps a carrier, which therefore compares only roughly with the energies here.", "At a charge of +1, it has 2 H at 1.77 Å and 1 V at 1.79 Å, where O had 1 V at 1.63 Å and 2 H at 1.72 Å. At a charge of 0, with one unpaired electron and 82% of the atoms' spin on one V, it has 2 H at 1.69 Å and 1 V at 1.86 Å, where O had 1 V at 1.63 Å and 2 H at 1.72 Å. At a charge of −1, with two unpaired electrons and 36% of the atoms' spin on one V, it has 2 H at 1.67 Å and 1 V at 1.87 Å, where O had 1 V at 1.63 Å and 2 H at 1.72 Å.", "These energies put the crystal 57 meV per atom above its competing phases of other formulas, so it is taken as level with them, which narrows the chemical potentials' range or fixes them.", "Where a closed shell's last filled and first empty orbitals lay close in energy and were at least partly localised, our DFT code relaxed it in r²SCAN+rVV10 both without spin and as a triplet. For the charge of +1, where they lay 0.83 eV apart, the triplet puts a hole into the valence band, and so isn't counted as a state of the defect; its total energy is 0.92 eV higher than the closed shell's. For the charge of −1, where they lay 0.02 eV apart, the triplet was then relaxed in VASP too, and there it lies 0.63 eV lower than the closed shell, and so takes its place. No state with opposed spins and no net moment was sought.", "At a charge of +1 the defect can capture an electron from the conduction-band bottom, which frees 1.75 eV. The energy that the atoms then give to phonons is uncertain, since before they move the captured carrier may lie partly in a band, so it isn't given, and nor is what follows from it. Any error in HSE06's gap passes into these energies. The electron is taken from its band's edge, though by this method it first traps itself in this crystal, by 0.48 eV, which would lower the zero-phonon line by as much.", "At a charge of −1, but for the move of the conduction-band bottom to HSE06's, electrons are bound hardly more deeply than in the perfect crystal, if at all, and may lie on the host. So that charge isn't counted. Whether a charge more negative than 0 is stable isn't known, since that turns on an energy that this method can't give.", "These numbers aren't settled, and are only for information. With the Fermi level at the valence-band top, the formation energy came out at 3.14 eV at a charge of −1. Counted from the valence-band top, the runs put the level (0/−1) at 2.71 eV.", "F₂, H₂ and O₂ are taken as no richer than at 1000 K and 1 bar, and all else is at 0 K. With the Fermi level less than 1.15 eV above the valence-band top its energy is below zero, so it would form until it had pushed the Fermi level back. No growth is in equilibrium with so unstable a crystal. Its own atoms' chemical potentials are on average 0.06 eV higher than those that are used, and one element's may be many times that, which would shift the formation energies, but not the levels.", "Each charge's spin was chosen at a k-point that splits degenerate levels, and in PBEsol unless another came close there or a triplet was run as above, so a higher one may be the true one. Only the nearest neighbours are listed, so longer bonds may be left out. In such a compound of V, HSE06's gap may be too wide as well as too narrow, and the levels' depths err with it. The edges' error also passes into the formation energies of charged states, and of those with a shallow or localised carrier.", "The remaining notes are on the crystal's structure and ground state.", "The crystal's relaxation moved far from the starting structure.", "Its volume ends 9% smaller and its cell's a ends 8% shorter than in the measured structure from which it began. The calculation leaves out thermal and zero-point expansion."]}, "run_times": {"this_property": ["Our DFT code, r²SCAN single point (32 atoms, 24 k-points): 12 s on 4 vCPUs (AMD EPYC).", "Our DFT code, r²SCAN single point (32 atoms, 108 k-points): 17 s on 16 vCPUs (AMD EPYC).", "Our DFT code, r²SCAN single point with band energies, 3 runs (32 atoms, 24 k-points): from 10 s (bands at 25 k-points) to 14 s (bands at 36 k-points) on 16 vCPUs (AMD EPYC), summing to 38 s.", "Our DFT code, HSE06 single point with band energies (32 atoms, 24 k-points, bands at 3 k-points): 2.7 min on 16 vCPUs (AMD EPYC).", "Our DFT code, r²SCAN single point with band energies (32 atoms, 64 k-points, bands at 4 k-points): 9 s on 16 vCPUs (AMD EPYC).", "Our DFT code, r²SCAN DFPT Γ-point phonons, permittivity and Born charges with their ground state (32 atoms, 40 k-points, further k-points of its own for the field's response): 76 s on 16 vCPUs (AMD EPYC).", "pydefect, finite-size charge corrections, 16 runs: 2 to 5 s each on 4 vCPUs, summing to 49 s.", "Our DFT code, r²SCAN+rVV10 relaxation of a supercell's atoms, to compare its spins, 2 runs (128 atoms, 1 k-point, 3 steps): 3.7 to 4.2 min each on 4 vCPUs (Intel Xeon).", "Our DFT code, r²SCAN+rVV10 relaxation of a supercell's atoms, to compare its spins, 2 runs (128 atoms, 1 k-point, spin-polarised): 3.2 min (7 steps) and 5.8 min (5 steps) on 16 vCPUs (Intel Xeon).", "Our DFT code, r²SCAN+rVV10 single point, 4 runs (128 atoms, 1 k-point): from 48 s (charged cell) to 4.0 min (spin-polarised, charged cell) on 4 vCPUs (Intel Xeon), summing to 8.0 min.", "Our DFT code, r²SCAN+rVV10 single point with band energies (32 atoms, 64 k-points, bands at 4 k-points): 48 s on 4 vCPUs (Intel Xeon).", "Its runs, timed or not, include those on the perfect crystal, and any on an element, but not those behind its hull of competing phases."]}}